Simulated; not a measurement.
{"formula": "Li2NiSiO4", "space_group": "Pc", "property": "Bader charges", "method": {"name": "r²SCAN+U (U = 2.4 eV on Ni), with Bader's analysis of the density", "program": "our DFT code", "known_error": "In our tests on over 100 crystals, our DFT code's and VASP's mean charges of an element differed by 0.01 e in the median, and by about 0.3 e at most, in perchlorates, where our DFT code's match a calculation with all the electrons."}, "notes": ["A Bader charge is not an oxidation state: in a salt it's usually smaller, and in an alloy it also counts how the atoms share the space.", "Our own script averages the atoms' charges, and gives any maximum of the density on a bond between two like atoms of a non-metal or metalloid to those atoms.", "The remaining notes are on the crystal's structure and ground state.", "In our tests on oxides of divalent Mn or Ni, the gap in r²SCAN with a U was mostly too narrow, by up to 1.8 eV.", "r²SCAN+U can choose the wrong magnetic order, or give one to a crystal that really has none."], "values": {"mean_charges_e": {"Li": 0.9, "Ni": 1.31, "Si": 3.3, "O": -1.6}, "mean_basin_volumes_Å3": {"Li": 3.0, "Ni": 10.9, "Si": 2.8, "O": 15.4}}, "structure": {"cell": {"a": 4.848, "b": 5.458, "c": 7.814, "beta": 128.07}, "sites": [["Li", "2a", 0, 0.1494, 0], ["Li", "2a", 0.2516, 0.3226, 0.7526], ["Ni", "2a", 0.7428, 0.3392, 0.2387], ["Si", "2a", 0.4898, 0.1711, 0.501], ["O", "2a", 0.1485, 0.1787, 0.497], ["O", "2a", 0.381, 0.3174, 0.2831], ["O", "2a", 0.5956, 0.1129, 0.0014], ["O", "2a", 0.8174, 0.3087, 0.7225]], "relaxed_in": "r²SCAN+U (U = 2.4 eV on Ni)", "starting_structure": "a calculated one from the Materials Project"}, "ground_state": {"method": "r²SCAN+U", "program": "our DFT code", "energy_above_hull_meV_per_atom": 45, "magnetic_order": "antiferromagnetic"}, "notes_on_the_results": {"notes": ["The remaining notes are on the crystal's structure and ground state.", "Another structure of this formula, one from the Materials Project in space group Pmn2_1, lies 10 meV per atom below the crystal."]}, "run_times": {"this_property": ["Our DFT code, r²SCAN+U single point with Bader charges (32 atoms, 5×5×5 k-mesh, spin-polarised): 2.6 min on 16 vCPUs (Intel Xeon)."]}}